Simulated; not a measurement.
{"formula": "Re3N", "space_group": "P-6m2", "property": "optical response and colour of a metal", "method": {"name": "r²SCAN", "program": "dft", "known_error": "In our tests on 21 metals, its reflectance near 633 nm missed the measured one by 4 percentage points in the median, but by 19 to 28 in copper, TiN and AuAl₂, and in an earlier test by 38 in VN."}, "notes": ["The spectrum is that of independent particles, without local fields or spin–orbit coupling. The free electrons' damping isn't calculated, but taken as 0.1 eV. The transitions between bands are smeared by 0.1 eV, and their lifetimes, which would smooth peaks and dips, are left out.", "A reflectance is a flat surface's at normal incidence, and the colour is that of its mirror reflection in daylight. They and ε are means over polarisations. The film is free-standing and has that mean ε, and the sunlight is AM1.5G. The sphere is far smaller than the wavelength, and a value for a range is a mean over photon energy. The dip is the lowest clear local minimum from 390 to 750 nm, and its place is only rough.", "The lowest plasmon is taken as the first energy at which ε₁ rises through zero with an ε₂ under 2, or under 5 if that zero is sharp."], "structure": {"cell": {"a": 2.813, "c": 7.131}, "sites": [["Re", "1a", 0, 0, 0], ["Re", "2h", "1/3", "2/3", 0.3014], ["N", "1b", 0, 0, 0.5]], "relaxed_in": "r²SCAN", "starting_structure": "a calculated one from the Materials Project"}, "values": {"unscreened_plasma_energy_of_free_electrons_eV": 6.25, "least_unscreened_plasma_energy_over_polarisations_eV": 5.71, "polarisation_of_plasmon_and_onset": "along c", "lowest_plasmon_eV": null, "interband_onset_eV": null, "reflectance_percent": {"450 nm": 49, "550 nm": 53, "633 nm": 49, "650 nm": 50}, "permittivity_at_633_nm": {"ε1": 12, "ε2": 17}, "dip_in_reflectance": {"wavelength_nm": 490, "reflectance_percent": 48}, "interband_ε2": {"0.5 eV": 13, "0.75 eV": 14, "1 eV": 19, "1.25 eV": 24, "1.5 eV": 23, "2 eV": 16, "3 eV": 20, "5 eV": 22}, "colour_CIELAB": {"L*": 77, "a*": -1, "b*": 2, "C*": 2}, "sunlight_absorbed_by_an_opaque_piece_percent": 45, "daylight_through_a_10_nm_film_percent": 21, "width_of_hyperbolic_range_eV": 0.0, "absorption_of_a_small_sphere_in_water_um2_per_um3": {"400 to 700 nm": 8.4, "700 to 1350 nm": 5.1}, "mean_interband_ε2_from_800_to_2500_nm": 19}, "ground_state": {"method": "r²SCAN", "program": "dft", "energy_above_hull_meV_per_atom": 0, "magnetic_order": "none"}, "notes_on_the_results": {"notes": ["The free electrons' plasma energy is 6.25 eV (5.7 across c and 7.2 along c). The plasmon is given for light polarised along c, where the crystal conducts best. That polarisation's ε₁ first rises through zero at 1.09 eV, but with an ε₂ of 32 that is too damped to count as a plasmon. That polarisation has no plasmon up to 24 eV.", "Up to 8 eV, the mean ε₂ of the transitions between bands has local peaks of 26 at 1.4 eV and 31 at 3.9 eV. For light polarised along c, the ε₂ of the transitions between bands is already over 1 at 0.3 eV, the lowest energy that is looked at, so no onset is given.", "At 633 nm, by axis, ε is 19 + 16i across c and −1.9 + 18i along c. Depending on the polarisation, it reflects 47% across c and 54% along c, a contrast of 8 points by the unrounded values.", "The absorption of a small sphere of it in water has no strong, clear peak between 0.5 and 5 eV, but rises to 24 μm² per μm³ by 5 eV. The sphere's plasmon needs ε₁ near −3.5 and a small ε₂.", "From 1.35 eV to 2.02 eV, ε₁ is negative for one polarisation and positive for another, and that is the widest of several such stretches. But to count as hyperbolic it has to be larger in size than ε₂ in both, and no such range is 0.05 eV wide. Within that stretch it comes nearest at 1.68 eV, where ε is 15 + 13i across c and −16 + 25i along c."]}, "run_times": {"this_property": ["r²SCAN single point with independent-particle optics (4 atoms, 1,350 k-points, 32 empty bands): 12 min on 4 vCPUs (AMD EPYC)."]}}